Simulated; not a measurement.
{"formula": "BaLaPt8B2", "space_group": "P6/mmm", "property": "plasma frequency and Fermi velocity", "method": {"name": "r²SCAN", "program": "The DFT code and BoltzTraP2 26.3.1", "known_error": "In our tests on 28 metals, its plasma frequencies missed the measured ones by 13% in the median and were mostly too high, most of all in the magnets Fe and FeSn, at 1.7 and 2.6 times the measured."}, "notes": ["BoltzTraP2 interpolated the bands from 231 irreducible k-points. The sums over the Fermi surface are at 300 K, without spin–orbit coupling. The plasma frequency is Drude's, unscreened. All electrons are taken to have one mean free path λ, which isn't calculated. Correlations that make electrons heavier are left out."], "structure": {"cell": {"a": 5.569, "c": 7.593}, "sites": [["Ba", "1a", 0, 0, 0], ["La", "1b", 0, 0, 0.5], ["Pt", "2d", "1/3", "2/3", 0.5], ["Pt", "6i", 0.5, 0, 0.2001], ["B", "2c", "1/3", "2/3", 0]], "relaxed_in": "r²SCAN", "starting_structure": "a calculated one from the Open Quantum Materials Database"}, "values": {"plasma_frequency_eV": 3.72, "rms_fermi_velocity_1e5_m_per_s": 6.1, "resistivity_times_mean_free_path_1e-16_ohm_m2": 23.5, "lowest_plasma_frequency_eV": 2.56, "highest_plasma_frequency_eV": 5.33, "resistivity_times_mean_free_path_along_best_axis_1e-16_ohm_m2": 12.2, "resistivity_times_mean_free_path_along_worst_axis_1e-16_ohm_m2": 43.4}, "ground_state": {"method": "r²SCAN", "program": "dft", "energy_above_hull_meV_per_atom": 33, "magnetic_order": "none"}, "notes_on_the_results": {"notes": ["The plasma frequency is 2.56 eV in the ab plane and 5.33 along c, with a root mean square of 3.72. On their own k-mesh, these sums have 0.24 states per eV and atom at the Fermi level.", "The resistivity times λ is 43.4 × 10⁻¹⁶ Ω m² in the ab plane and 12.2 along c, with a harmonic mean of 23.5."]}, "run_times": {"this_property": ["r²SCAN single point with band energies (12 atoms, 294 k-points, bands at 48 k-points): 21 s on 4 vCPUs (Intel Xeon).", "r²SCAN single point with band energies, 4 runs (12 atoms, 294 k-points): from 16 s (bands at 95 k-points) to 37 s (bands at 320 k-points) on 16 vCPUs (Intel Xeon), summing to 98 s.", "BoltzTraP2, band interpolation and Boltzmann transport, 3 runs (12 atoms, 8 bands): from 5 s (95 irreducible k-points) to 7 s (48 irreducible k-points) on 4 vCPUs (AMD EPYC), summing to 18 s.", "Together these used 29 vCPU-minutes."]}}